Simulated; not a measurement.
{"formula": "KMgInP2", "space_group": "C2/m", "property": "effective masses", "method": {"name": "r²SCAN+rVV10 without spin–orbit coupling or phonons, as the bare bands' conductivity masses, averaged over each edge's carriers at 300 K", "program": "The DFT code and BoltzTraP2 26.3.1", "known_error": "In our tests against HSE06 with spin–orbit coupling, r²SCAN's mean masses were 8% off for the electrons of 12 semiconductors and 13% off for the holes of nine, which were mostly too light."}, "notes": ["A carrier's mass is the harmonic mean over directions.", "The distance to the next band is the least at one k-point, among the states within 0.1 eV of the edge.", "Coordinates of k are in the reciprocal axes of the conventional cell.", "The remaining notes are on the crystal's structure and ground state.", "The gap in r²SCAN+rVV10 is typically 20 to 30% too narrow, by our tests."], "values": {"electron_mass_mₑ": 0.22, "electron_masses_by_direction_mₑ": {"along b": 0.12, "at 17° from the normal to the ab plane": 0.34, "at 17° from a": 0.42}, "electron_density_of_states_mass_mₑ": 0.24, "effective_density_of_conduction_states_at_300_K_per_cm3": 3e+18, "conduction_bottom_at": "Γ", "distance_to_the_next_conduction_band_eV": 0.92, "hole_mass_mₑ": 1.1, "hole_masses_by_direction_mₑ": {"along b": 0.6, "at 12° from a": 1.1, "at 12° from the normal to the ab plane": 5.7}, "hole_density_of_states_mass_mₑ": 3.1, "effective_density_of_valence_states_at_300_K_per_cm3": 1.4e+20, "valence_top_at": "zone-boundary point k = (0, 0, 0.5)", "distance_to_the_next_valence_band_eV": 0.0}, "structure": {"cell": {"a": 13.604, "b": 4.264, "c": 9.459, "beta": 98.44}, "sites": [["K", "4i", 0.1553, 0, 0.1572], ["Mg", "4i", 0.1824, 0, 0.5686], ["In", "4i", 0.45, 0, 0.309], ["P", "4i", 0.1246, 0, 0.8143], ["P", "4i", 0.3707, 0, 0.5667]], "relaxed_in": "r²SCAN+rVV10", "starting_structure": "a calculated one from the Alexandria database"}, "ground_state": {"method": "r²SCAN+rVV10", "program": "dft", "energy_above_hull_meV_per_atom": 37, "magnetic_order": "none"}, "run_times": {"this_property": ["r²SCAN+rVV10 single point with band energies, 6 runs (10 atoms, 48 k-points): from 6 s to 20 s (both of those: bands at 320 k-points) on 16 vCPUs, summing to 73 s.", "BoltzTraP2, band interpolation and Boltzmann transport (10 atoms, 6 bands, 668 irreducible k-points): 26 s on 4 vCPUs (Intel Xeon).", "Together these used 21 vCPU-minutes."]}}